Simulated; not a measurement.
{"series": "Ru(cyclo[C(C(CH3)2)CHCHC(CH3)CHCH])*, on the clean faces of conductors", "what_changes": "the face", "about": "These values are gathered from the members' own records, and the series may have further members that aren't given here. A pair of members is compared in the methods that have both. The methods disagree on it if two put it in opposite orders, each by more than any stated margin, and it's otherwise too close to tell if one is within that margin. Signs are counted likewise. A percentage is null where the mean size is within the margin. Agreement between methods doesn't show that they're right.", "quantities": [{"quantity": "the energy of Ru(solid) + 10 CH4(g) → Ru(cyclo[C(C(CH3)2)CHCHC(CH3)CHCH])* + 13.5 H2(g), in eV", "methods_and_checks": ["Plane-wave PAW DFT. rev-vdW-DF2 made the structures and vibrations, from starts that learned potentials proposed, and r²SCAN+rVV10, optB88-vdW and RPBE are single points on those structures. optB88-vdW is close kin to rev-vdW-DF2, so their agreement shows little, and RPBE has no dispersion, so it binds large fragments too weakly. A star marks what is adsorbed. Each fragment is alone in its cell on a clean face, where a film that grows is crowded and rough. Energies are electronic, with no zero-point energy unless they say so. Against 9 binding energies of H, O and small molecules on Ru, Rh and Ir, derived from measurements, the mean absolute error was 0.33 eV (29% of the mean size) in rev-vdW-DF2, 0.49 (43%) in r²SCAN+rVV10, 0.33 (29%) in optB88-vdW and 0.29 (25%) in RPBE. In rev-vdW-DF2, all of them were too strong. RPBE's error is mostly that of NH₃ and two alkanes, which it binds too weakly or not at all. In rev-vdW-DF2, 7 differences between them of over 0.2 eV (0.61 on average) were 25% off, and 100% had the right sign. So rev-vdW-DF2 missed our pass mark (0.2 eV and 25%, with differences under 50% off and 85% right in sign). Trends between faces are barely tested. No measured case had a halogen, a precursor or a large ligand, or was on Mo or a compound. In all 26 whole reactions that were checked against tabulated enthalpies (of metal halides, carbonyls and RuO₄), all four methods put the way from the gaseous precursor to the film too far uphill, by a mean 1.6 to 1.9 eV a molecule (47% to 57% of the mean size). Their spread doesn't show this error, and how it's shared among the steps is unknown."], "members": [{"member": "Ru(0001)", "note": "It has a ring that lies on the slab, and holds its Ru by only one carbon, so it's well on the way to splitting.", "rev-vdW-DF2": 7.65, "r²SCAN+rVV10": 8.45, "optB88-vdW": 7.73, "RPBE": 11.54}, {"member": "Ru(10-11)", "note": "It has a ring that lies on the slab, and holds its Ru by only one carbon, so it's well on the way to splitting.", "rev-vdW-DF2": 6.73, "r²SCAN+rVV10": 7.5, "optB88-vdW": 6.78, "RPBE": 10.48}], "agreement": {"margin": 0.05, "all methods but RPBE": {"on_each_member's_sign": {"agree": 2, "disagree": 0}, "on_each_pair's_order": {"agree": 1, "disagree": 0}}, "all methods": {"on_each_member's_sign": {"agree": 2, "disagree": 0}, "on_each_pair's_order": {"agree": 1, "disagree": 0}}, "r²SCAN+rVV10 against rev-vdW-DF2": {"on_each_member's_sign": {"agree": 2, "disagree": 0}, "on_each_pair's_order": {"agree": 1, "disagree": 0}, "mean_difference": 0.785, "mean_absolute_difference_as_percent_of_the_mean_size": 10.9, "mean_absolute_difference_in_changes_between_members_as_percent_of_their_mean_size": 3.3}, "optB88-vdW against rev-vdW-DF2": {"on_each_member's_sign": {"agree": 2, "disagree": 0}, "on_each_pair's_order": {"agree": 1, "disagree": 0}, "mean_difference": 0.065, "mean_absolute_difference_as_percent_of_the_mean_size": 0.9, "mean_absolute_difference_in_changes_between_members_as_percent_of_their_mean_size": 3.3}, "RPBE against rev-vdW-DF2": {"on_each_member's_sign": {"agree": 2, "disagree": 0}, "on_each_pair's_order": {"agree": 1, "disagree": 0}, "mean_difference": 3.82, "mean_absolute_difference_as_percent_of_the_mean_size": 53.1, "mean_absolute_difference_in_changes_between_members_as_percent_of_their_mean_size": 15.2}}}]}